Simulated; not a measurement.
{"formula": "Hg2NiF8", "space_group": "C2/m", "property": "effective masses", "method": {"name": "r²SCAN+U+rVV10 without spin–orbit coupling or phonons, as the bare bands' conductivity masses, averaged over each edge's carriers at 300 K", "program": "The DFT code and BoltzTraP2 26.3.1", "known_error": "We have no test on the edges of a gap that may lie between d levels, whose masses depend strongly on the functional and the U."}, "notes": ["A carrier's mass is the harmonic mean over directions.", "The distance to the next band is the least at one k-point, among the states within 0.1 eV of the edge.", "Spin–orbit coupling on its heavy atoms can change the masses markedly.", "Values are capped at 50 mₑ. A heavier mass is only rough, and the interpolation's noise can make it far too light.", "Coordinates of k are in the reciprocal axes of the conventional cell.", "The remaining notes are on the crystal's structure and ground state.", "In a compound of low-spin Fe, Co or Ni without moments, the gap in r²SCAN+U+rVV10 can be too wide as well as too narrow."], "caution": "Some of these results are doubtful; see the notes after them.", "structure": {"cell": {"a": 9.195, "b": 7.184, "c": 4.49, "beta": 108.94}, "sites": [["Hg", "4i", 0.3363, 0, 0.6451], ["Ni", "2a", 0, 0, 0], ["F", "4i", 0.1156, 0, 0.7529], ["F", "4i", 0.4056, 0, 0.1968], ["F", "8j", 0.1245, 0.1725, 0.2399]], "relaxed_in": "r²SCAN+U+rVV10 (U = 2.4 eV on Ni)", "starting_structure": "a calculated one from the Alexandria database"}, "values": {"electron_mass_mₑ": 2.1, "electron_masses_by_direction_mₑ": {"along b": 1.4, "at 24° from [101]": 1.4, "at 16° from [10−1]": "over 50"}, "electron_density_of_states_mass_mₑ": 6.1, "effective_density_of_conduction_states_at_300_K_per_cm3": 3.7e+20, "conduction_bottom_at": "Γ", "distance_to_the_next_conduction_band_eV": 0.16, "hole_mass_mₑ": 2.3, "hole_masses_by_direction_mₑ": {"at 9° from c": 0.97, "at 9° from the normal to the bc plane": 3.4, "along b": "over 50"}, "hole_density_of_states_mass_mₑ": 10, "effective_density_of_valence_states_at_300_K_per_cm3": 8.5e+20, "valence_top_at": "near k = (0.71, 0, 0.34)", "distance_to_the_next_valence_band_eV": 0.21}, "ground_state": {"method": "r²SCAN+U+rVV10", "program": "dft", "energy_above_hull_meV_per_atom": 11, "magnetic_order": "none"}, "notes_on_the_results": {"notes": ["Electrons, whose edge lies at Γ: 1.41 mₑ along b, 1.45 at 24° from [101] and 56 at 16° from [10−1], with a harmonic mean of 2.12. Their density-of-states mass, with all bands and valleys, is 6.06 mₑ. At the edge's own wavevector, the next band lies 0.77 eV higher. Among the states within 0.1 eV of the edge, that vertical distance falls to about 0.16 eV.", "Holes, whose edge lies at a point near k = (0.71, 0, 0.34): 0.97 mₑ at 9° from c, 3.44 at 9° from the normal to the bc plane and 250 along b, with a harmonic mean of 2.27. Their density-of-states mass, with all bands and valleys, is 10.4 mₑ. At the edge's own wavevector, the next band lies 0.59 eV lower. Among the states within 0.1 eV of the edge, that vertical distance falls to about 0.21 eV.", "HSE06 puts the conduction bottom at zone-boundary point k = (1, 0, −0.5), so the electrons' masses may differ from these.", "With spin–orbit coupling the conduction bottom is at a point near k = (0.46, 0.01, −0.25), so the electrons' masses may differ from these.", "The gap of these bands, 1.24 eV, is well under HSE06's with spin–orbit coupling, 2.31, but HSE06 can overstate the gaps of such compounds, so either may be the nearer.", "The remaining notes are on the crystal's structure and ground state.", "The crystal's relaxation moved far from the starting structure.", "The crystal's strongest bonds, judged by their lengths, formed layers before its relaxation, and now form a three-dimensional network."]}, "run_times": {"this_property": ["r²SCAN+U+rVV10 single point with band energies, 6 runs (11 atoms, 288 k-points): from 5 s (bands at 2 k-points) to 11 s (bands at 320 k-points) on 16 vCPUs (AMD EPYC), summing to 46 s.", "BoltzTraP2, band interpolation and Boltzmann transport (11 atoms, 4 bands, 636 irreducible k-points): 9 s on 4 vCPUs (AMD EPYC).", "Together these used 13 vCPU-minutes."]}}